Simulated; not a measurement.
{"title": "On ScF₃(100) at its fivefold site, AlCl₂(CH₃) hands one Cl to one Sc atom, and leaves with one of the surface's halogen atoms", "sort": "barrier of a ligand exchange", "process": "A model of a step in thermal atomic layer etching. Materials and reagents are varied systematically, so this pair needn't be a known or workable etch.", "equation": "F* + AlCl₂(CH₃) → Cl* + AlFCl(CH₃)", "notation": "A star marks what is bound to the surface. Each gas is the one written molecule, though some would condense or form dimers, as those of Al and Ga do strongly.", "surface": "ScF₃(100) at its fivefold site. The reacting atom is one of the top Sc atoms, chosen for its low coordination. It starts with 5 F as neighbours, of which no F is terminal. Only paths that hand the ligand to that atom were searched.", "series": [{"series": "On fluorides and fluorinated surfaces, AlCl₂(CH₃) hands one Cl to a metal atom, and leaves with one of the surface's halogen atoms", "what_changes": "the surface", "here": "ScF₃(100) at its fivefold site"}, {"series": "On ScF₃(100) at its fivefold site, a reagent hands one Cl to one Sc atom, and leaves with one of the surface's halogen atoms", "what_changes": "the reagent", "here": "AlCl₂(CH₃)"}, {"series": "On ScF₃(100) at its fivefold site, a compound of Al hands one Cl to one Sc atom, and leaves with one of the surface's halogen atoms", "what_changes": "the ligands that stay", "here": "AlCl₂(CH₃)"}], "method": {"slab": "The slab was cut from the crystal, at r²SCAN+rVV10's lattice, as a stoichiometric and nonpolar one whose ending the learned potential PET-MAD chose. Both its sides were relaxed in r²SCAN+rVV10 before its lowest atoms were held. For this record DFT relaxed all but the 35 held atoms of the slab's 120 (Sc₃₀F₉₀), in a periodic cell of 12.72 by 12.72 Å at 90° (1.62 nm²) that is 27.5 Å high.", "dft": "Plane-wave PAW DFT, with a cutoff of 570 eV (around which the plane waves fade out), the Γ point alone, Gaussian smearing of 0.02 eV and a dipole correction. Each gas is one molecule in a box, at the same cutoff. Structures were converged on r²SCAN+rVV10's own forces, to 0.03 eV/Å unless a doubt says otherwise, by our optimiser, in which a learned potential only chooses the next point. Each energy is then a single point with a search for lower electronic states, magnetic ones included. The values in HSE06-D3(BJ), rev-vdW-DF2, RPBE and ωB97M-V are such single points on r²SCAN+rVV10's structures, and not those methods' own minima or saddles. RPBE has no dispersion term, so can put a state that dispersion binds, as it does a large adsorbed molecule, far too high. The values on a finer k-mesh are single points on the same structures.", "search": "Paths were searched with the potential PET-MAD (PET-MAD-S 1.6, learned from r²SCAN without spin), with D3(BJ) added. From 32 choices of reacting atoms it relaxed 216 poses with the bonds half made, tried to climb from 44 of them to saddles, and drove the bonds from 20 other starts, and found 23 paths, repeats included. The choices were of these sorts: Al goes to a bridging F of the same Sc atom; Al goes to a terminal F that isn't bonded to that Sc atom. 4 of the lowest paths were then tried in DFT. The record gives one that runs downhill from the gas if there is one, and otherwise the lowest, preferring those without side reactions. A lower path, or another reaction altogether, may exist. Any barrier between the gas and the path's start wasn't searched for in DFT. Where a path's products lie above its saddle, it was ranked mostly by their energy in the potential. The potential also searched for deeper bound states, from about 30 starts in which the ligand had already passed.", "zero_point_terms": "They are harmonic, from the vibrations of 15 atoms at and around the reacting bonds, with all the others held.", "warnings": "The optimiser's points go through the program's interface for dynamics, which can warn of a trajectory's energy whenever the search jumps to an unrelated structure. A real change of electronic state at a given structure shows against its single point, and is then listed as a doubt."}, "known_errors": ["This sort missed our check against the temperatures at which chlorosilanes begin to exchange Cl for F on fluoride powders, which tests only an order. Over 14 cases, the path's highest point over the free reagent in r²SCAN+rVV10 put 16 of 22 like pairs (73%) in the measured order, where the mark was 75% and chance gives 50%. No other reagent or sort of surface was tested. Si(CH₃)₄, which doesn't react, lay above SiCl₄ on 5 of the 5 fluorides that have both values, where the mark was 5 of 6. No single step's measured barrier was found.", "A search with twice the effort and another seed led DFT to a highest saddle or a product over 0.1 eV lower in 8 of 28 repeated cases (by up to 1.19 eV), and to another sort of outcome in 3. On bare oxides alone, it found a lower one in 4 of 7. A finer k-mesh changed 14 cases' energies by 0.003 eV on average (0.4% of their mean size), and by at most 0.01.", "Molecules and crystals passed our check of the changes between like cases, against measured or tabulated enthalpies, which include the vibrations that these energies lack. r²SCAN+rVV10's mean errors, with their shares of the enthalpies' mean size, were 0.17 eV (5%) for 19 sublimations of halides, 0.10 eV (9%) for 13 gaseous dimers and adducts, 0.31 eV (33%) for 9 gas reactions that each exchange two to four F for Cl (half of it from InF₃ alone) and 0.33 eV (35%) for 4 reactions that form gaseous acetylacetonates. In the first two groups its values mostly lie above the enthalpies. On r²SCAN+rVV10's structures the four shares were 4, 8, 50 and 52% in HSE06-D3(BJ); 11, 10, 39 and 46% in rev-vdW-DF2; 43, 42, 41 and 53% in RPBE; 4, 5, 35 and 24% in ωB97M-V.", "Energies are electronic ones, extrapolated to no smearing, with no zero-point, thermal or entropy terms and no spin–orbit coupling. They hold for this slab and coverage, and the slab's size wasn't varied for this case."], "reacting_bonds": {"site_and_mechanism": "Al goes to a terminal F that isn't bonded to that Sc atom", "bonds_to_form": ["Cl122–Sc23", "Al121–F112"], "bonds_to_break": ["Al121–Cl122"]}, "outcome": "No saddle was found on this path. The atoms were dragged into the product's bonding, and fell out of it when they were let go. So as far as it was followed, this path needs only the rise to the products apart. The rest of the way to the gas wasn't calculated. Off this path, a larger rise is the leaving molecule's desorption (with any later settling of the surface), after the exchange, from the most strongly bound state that a separate search found.", "values": [{"quantity": "rise with no saddle", "definition": "The energy of the products apart less that of the adsorbed complex. r²SCAN+rVV10 found no saddle on the way. The other methods didn't test for one.", "eV": {"HSE06-D3(BJ)": 2.7, "rev-vdW-DF2": 2.34, "RPBE": 1.36, "ωB97M-V": 2.77}, "zero_point_term_to_add_eV": {"r²SCAN+rVV10": -0.05}}, {"quantity": "adsorption energy", "definition": "The energy of the adsorbed complex less that of the reactants apart. It's negative where the gas binds. That state is a chemically bound adduct, with Al121–F113 formed. Only places near the reacting sites were searched.", "eV": {"r²SCAN+rVV10": -3.01, "HSE06-D3(BJ)": -2.83, "rev-vdW-DF2": -2.47, "RPBE": -1.26, "ωB97M-V": -3.03, "r²SCAN+rVV10 on a finer k-mesh": -3.01}, "agreement": "The slab's 4 methods with dispersion agree on the sign, and span 0.56 eV, or 19% of r²SCAN+rVV10's value. RPBE, without dispersion, has the same sign as r²SCAN+rVV10.", "zero_point_term_to_add_eV": {"r²SCAN+rVV10": 0.06}}, {"quantity": "reaction energy", "definition": "The energy of the products apart less that of the reactants apart. It's negative where the step releases energy. The surface after was relaxed from this path's end, and may not be in its lowest form.", "eV": {"r²SCAN+rVV10": -0.2, "HSE06-D3(BJ)": -0.12, "rev-vdW-DF2": -0.13, "RPBE": 0.1, "ωB97M-V": -0.25, "r²SCAN+rVV10 on a finer k-mesh": -0.2}, "agreement": "The slab's 4 methods with dispersion agree on the sign, and span 0.13 eV, or 65% of r²SCAN+rVV10's value. RPBE, without dispersion, has the opposite sign to r²SCAN+rVV10.", "zero_point_term_to_add_eV": {"r²SCAN+rVV10": 0.01}}, {"quantity": "energy of the deepest bound state that a separate search found", "definition": "From the reactants apart. The potential proposed it, and DFT relaxed it. The way into it wasn't calculated. In it the exchange is done, and the molecule that is to leave is still adsorbed. It has the bonds Sc23–Cl123 2.49, Sc24–Cl122 2.32, Sc26–F113 2.04, F111–Al121 1.84, F112–Al121 1.82, F113–Al121 1.84, Al121–Cl123 2.42 and Al121–C124 1.92 Å.", "eV": {"r²SCAN+rVV10": -3.49, "HSE06-D3(BJ)": -3.25, "rev-vdW-DF2": -2.88, "RPBE": -1.64, "ωB97M-V": -3.51, "r²SCAN+rVV10 on a finer k-mesh": -3.49}, "agreement": "The slab's 4 methods with dispersion agree on the sign, and span 0.63 eV, or 18% of r²SCAN+rVV10's value. RPBE, without dispersion, has the same sign as r²SCAN+rVV10."}, {"quantity": "rise from that state", "definition": "The energy of the leaving gas and the surface after the step, less that state's. It is the leaving molecule's desorption (with any later settling of the surface), after the exchange, from the most strongly bound state that a separate search found. It matters only if the molecule reaches that state. The other values count from the path's own states.", "eV": {"r²SCAN+rVV10": 3.29, "HSE06-D3(BJ)": 3.13, "rev-vdW-DF2": 2.75, "RPBE": 1.73, "ωB97M-V": 3.25, "r²SCAN+rVV10 on a finer k-mesh": 3.29}, "agreement": "The slab's 4 methods with dispersion span 0.54 eV, or 16% of r²SCAN+rVV10's value."}], "notes": ["DFT also converged a saddle of a proposed path, at -2.57 eV from the reactants apart, which isn't on the path that is given."], "states": {"about": "All of these are r²SCAN+rVV10's, unless a key names another method. An atom's number is its place in the cell, and a bonded neighbour is any atom within about 1.3 times the sum of the covalent radii, which at a saddle can be a mere contact. Energies count from the surface before the step, with any arriving gas far away. Stiff vibrations are the harmonic ones above 1300 cm⁻¹, of the atoms around the reacting bonds alone. A slab's gap and edges are those of the whole thin slab at its k-points, surface states and underside included, so they aren't the material's own. Where a molecule has no bound empty level, its LUMO is a state of its box. The dipole is the whole cell's, and is positive where its positive end is on top.", "in_order": [{"state": "the surface before the step", "is": "a minimum", "bonded_neighbours_Å": {"Sc23": "F70 1.92, F97 1.98, F98 1.99, F99 1.99, F92 1.99", "F112": "Sc24 1.83"}, "bader_charges_e": {"Sc23": 2.27, "F112": -0.69}, "gap_eV": {"r²SCAN+rVV10": 5.96, "HSE06-D3(BJ)": 7.66}, "band_edges_from_the_vacuum_eV": {"r²SCAN+rVV10": {"highest_filled": -10.08, "lowest_empty": -4.12}, "HSE06-D3(BJ)": {"highest_filled": -11.18, "lowest_empty": -3.52}}, "dipole_e_Å": 0.01}, {"state": "the arriving gas", "is": "a molecule of AlCH₃Cl₂", "lengths_Å": {"Al121–Cl122": 2.09}, "stiff_vibrations_per_cm": [1441, 1443, 3030, 3098, 3125], "bonded_neighbours_Å": {"Al121": "C124 1.92, Cl123 2.09, Cl122 2.09", "Cl122": "Al121 2.09"}, "bader_charges_e": {"Al121": 2.39, "Cl122": -0.83}, "homo_lumo_gap_eV": {"r²SCAN+rVV10": 6.51, "HSE06-D3(BJ)": 7.2}}, {"state": "the adsorbed complex", "is": "a minimum off the path, the lowest that was found with the gas whole, which may lie at another site", "energy_eV": -3.01, "lengths_Å": {"Al121–Cl122": 2.4, "Al121–F113": 1.81, "Al121–F112": 1.81}, "stiff_vibrations_per_cm": [1446, 1450, 3025, 3093, 3115], "bonded_neighbours_Å": {"F112": "Al121 1.81, Sc24 2.06", "F113": "Al121 1.81, Sc26 2.07", "Al121": "F113 1.81, F112 1.81, C124 1.93, Cl123 2.39, Cl122 2.40", "Cl122": "Al121 2.40, Sc23 2.48"}, "bader_charges_e": {"F112": -0.86, "F113": -0.86, "Al121": 2.51, "Cl122": -0.76, "sum over the atoms from the gas": 0.26}, "gap_eV": {"r²SCAN+rVV10": 3.82, "HSE06-D3(BJ)": 5.12}, "dipole_e_Å": 0.32, "other_bonds_since_the_reactants": "Sc27–Cl123 and F113–Al121 formed"}, {"state": "the path's start", "is": "a minimum", "energy_eV": -2.69, "lengths_Å": {"Cl122–Sc23": 2.65, "Al121–F112": 1.75, "Al121–Cl122": 2.22}, "other_bonds_since_the_reactants": "Sc27–Cl123 formed"}, {"state": "the path's end", "is": "no minimum, but the point to which the atoms were dragged", "energy_eV": -0.45, "lengths_Å": {"Cl122–Sc23": 2.65, "Al121–F112": 1.65, "Al121–Cl122": 4.09}, "other_bonds_since_the_reactants": "Sc24–Cl122 formed, and Sc24–F112 parted"}, {"state": "the surface after the step", "is": "a minimum", "lengths_Å": {"Cl122–Sc23": 2.66}, "bonded_neighbours_Å": {"Sc23": "F70 1.98, F98 2.00, F92 2.00, F97 2.05, F99 2.08, Cl122 2.66", "Cl122": "Sc24 2.51, Sc23 2.66"}, "bader_charges_e": {"Sc23": 2.26, "Cl122": -0.7}, "gap_eV": {"r²SCAN+rVV10": 4.98, "HSE06-D3(BJ)": 6.31}, "band_edges_from_the_vacuum_eV": {"r²SCAN+rVV10": {"highest_filled": -8.9, "lowest_empty": -3.92}, "HSE06-D3(BJ)": {"highest_filled": -9.6, "lowest_empty": -3.29}}, "dipole_e_Å": 0.19, "other_bonds_since_the_reactants": "Sc24–Cl122 formed"}, {"state": "the leaving gas", "is": "a molecule of AlCH₃ClF", "lengths_Å": {"Al121–F112": 1.64}, "stiff_vibrations_per_cm": [1443, 1444, 3032, 3100, 3123], "bonded_neighbours_Å": {"F112": "Al121 1.64", "Al121": "F112 1.64, C124 1.92, Cl123 2.09"}, "bader_charges_e": {"F112": -0.89, "Al121": 2.44}, "homo_lumo_gap_eV": {"r²SCAN+rVV10": 6.88, "HSE06-D3(BJ)": 7.4}}]}, "structures": {"about": "Positions in Å of the reacting groups and the atoms that hold them, with the vacuum along +z. The minima and saddles are r²SCAN+rVV10's. The slab is periodic in its plane, so two bonded atoms may be printed a cell apart.", "the path's start": "Sc23 8.86 1.25 15.99; Sc24 7.66 -2.59 16.10; Sc27 3.86 -1.24 16.00; F70 9.00 1.39 14.03; F92 10.75 0.60 16.17; F97 9.50 3.11 16.31; F98 6.98 1.93 15.85; F99 8.28 -0.71 15.79; F112 7.43 -2.12 18.08; Al121 6.81 -0.86 19.13; Cl122 8.09 0.83 18.50; Cl123 4.68 -0.86 18.51; C124 7.01 -1.20 21.01; H125 6.62 -0.37 21.60; H126 6.49 -2.10 21.32; H127 8.07 -1.31 21.27", "the surface after the step": "Sc23 8.83 1.06 15.91; Sc24 7.70 -2.39 16.07; Sc27 3.81 -1.23 15.92; F70 8.92 1.54 13.99; F92 10.74 0.49 16.01; F97 9.48 2.97 16.30; F98 6.99 1.80 16.11; F99 8.23 -0.73 15.04; Cl122 8.26 -0.68 17.83", "the deeper bound state": "Sc23 8.89 1.26 15.98; Sc24 7.63 -2.56 16.35; Sc25 6.37 6.33 15.92; Sc26 5.13 2.59 16.13; F70 8.95 1.15 14.00; F92 10.79 0.63 16.14; F97 9.59 3.17 15.70; F98 6.95 1.89 15.71; F99 8.27 -0.64 16.10; F111 9.09 4.68 17.86; F112 6.77 5.53 17.74; F113 6.03 3.18 17.86; Al121 7.49 4.06 18.54; Cl122 7.51 -2.48 18.66; Cl123 8.56 1.90 18.37; C124 7.35 4.34 20.44; H125 8.07 5.08 20.78; H126 6.36 4.73 20.70; H127 7.51 3.43 21.01"}, "run_times": ["search for a molecule's low forms with the learned potential OrbMol-v2, 2 runs (7 atoms): 12 to 16 s each on 8 vCPUs (AMD EPYC).", "search for the step's paths with the learned potential PET-MAD and D3(BJ) (127 atoms): 3,278 s on 16 vCPUs (AMD EPYC).", "r²SCAN+rVV10 relaxation, with the learned potential PET-MAD choosing the steps, 13 runs (120 to 127 atoms): 54 to 415 s each on 16 vCPUs (AMD EPYC, Intel Xeon).", "r²SCAN+rVV10 single point, with a search for lower electronic states, 19 runs (120 to 127 atoms): 88 to 907 s each on 16 vCPUs (AMD EPYC, Intel Xeon).", "r²SCAN+rVV10 relaxation of a molecule in the DFT code, with the learned potential PET-MAD choosing the steps, 3 runs (7 atoms): 19 to 38 s each on 8 vCPUs (AMD EPYC, Intel Xeon).", "r²SCAN+rVV10 single point of a molecule in the DFT code, with a search for lower electronic states, 9 runs (7 atoms): 25 to 100 s each on 8 vCPUs (AMD EPYC, Intel Xeon).", "r²SCAN+rVV10 search for saddles and their ends in the DFT code, with the learned potential PET-MAD choosing the steps (127 atoms): 2,380 s on 16 vCPUs (Intel Xeon).", "rev-vdW-DF2 single point of a molecule in the DFT code, with a search for lower electronic states, 4 runs (7 atoms): 22 to 67 s each on 8 vCPUs (AMD EPYC).", "RPBE single point of a molecule in the DFT code, with a search for lower electronic states, 4 runs (7 atoms): 11 to 33 s each on 8 vCPUs (AMD EPYC).", "HSE06-D3(BJ) single point of a molecule in the DFT code, with a search for lower electronic states, 4 runs (7 atoms): 22 to 79 s each on 8 vCPUs (AMD EPYC).", "ωB97M-V single point of a molecule in the DFT code, with a search for lower electronic states, 2 runs (7 atoms): 51 to 63 s each on 8 vCPUs (AMD EPYC).", "rev-vdW-DF2 single point, with a search for lower electronic states, 4 runs (120 to 127 atoms): 55 to 146 s each on 16 vCPUs (AMD EPYC, Intel Xeon).", "RPBE single point, with a search for lower electronic states, 4 runs (120 to 127 atoms): 38 to 96 s each on 16 vCPUs (AMD EPYC, Intel Xeon).", "HSE06-D3(BJ) single point, with a search for lower electronic states (120 atoms): 437 s on 16 vCPUs (AMD EPYC).", "ωB97M-V single point, with a search for lower electronic states (120 atoms): 2,180 s on 16 vCPUs (Intel Xeon).", "rev-vdW-DF2 single points on 2 structures in the DFT code, with a search for lower electronic states (127 atoms): 131 s on 16 vCPUs (AMD EPYC).", "RPBE single points on 2 structures in the DFT code, with a search for lower electronic states (127 atoms): 319 s on 16 vCPUs (Intel Xeon).", "HSE06-D3(BJ) single points on 2 structures in the DFT code, with a search for lower electronic states (127 atoms): 38 s on one H100.", "ωB97M-V single points on 2 structures in the DFT code, with a search for lower electronic states (127 atoms): 107 s on one H100.", "r²SCAN+rVV10 single points on 2 structures in the DFT code, with a search for lower electronic states (127 atoms): 537 s on 16 vCPUs (AMD EPYC).", "r²SCAN+rVV10 force constants by finite differences in the DFT code, 3 runs (120 to 127 atoms): 965 to 1,638 s each on 16 vCPUs (Intel Xeon).", "r²SCAN+rVV10 force constants by finite differences in the DFT code, 2 runs (7 atoms): 151 to 154 s each on 8 vCPUs (AMD EPYC).", "search for bound states with the learned potential PET-MAD and D3(BJ) (127 atoms): 230 s on 16 vCPUs (Intel Xeon).", "HSE06-D3(BJ) single point, with a search for lower electronic states, 2 runs (120 to 127 atoms): 20 to 24 s each on one H100.", "ωB97M-V single point, with a search for lower electronic states (127 atoms): 57 s on one H100.", "ωB97M-V single point, with a search for lower electronic states, 2 runs (120 atoms): 54 to 58 s each on one H200.", "search for low forms with the learned potential PET-MAD and D3(BJ) (120 atoms): 970 s on 16 vCPUs (AMD EPYC).", "HSE06-D3(BJ) single point, with a search for lower electronic states (120 atoms): 16 s on one H200.", "r²SCAN+rVV10 relaxation of a molecule in the DFT code, with the learned potential OrbMol-v2 choosing the steps, 2 runs (7 atoms): 20 to 31 s each on 16 vCPUs (AMD EPYC).", "a run of the DFT code that needed more memory, 2 runs (7 atoms): 47 to 75 s each on 8 vCPUs (AMD EPYC).", "ωB97M-V single point of a molecule in the DFT code, with a search for lower electronic states, 2 runs (7 atoms): 16 to 18 s each on one H200."]}